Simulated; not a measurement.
{"formula": "Sr2NiRh2", "space_group": "Cmce", "property": "magnetic ground state among collinear orders", "method": {"name": "r²SCAN", "program": "dft", "known_error": "On metals of V to Ni other than oxides and halides in our tests, it told rightly whether a magnet has a net moment or is an antiferromagnet in 82 of 96, made strong magnets' net moments 14% too large on average, and gave moments to 13 of 22 that have no magnetic order. Its competing phases and elements may have used any of our builds. Put on one zero, their energies agreed within 0.13 meV per atom in nine of ten, but about one magnetic run in fifty ended in another state."}, "notes": ["The moments are spins alone, and a site's is that within a sphere whose radius is about 0.4 of its atom's shortest bond.", "Plain r²SCAN's moments in the antiferromagnetic metals that we tested were about right where the measured ones are large, but 1 to 2 μB too high where those are about 2 μB or less. Plain r²SCAN also gives moments, small or large, to many metals that have no magnetic order."], "caution": "Some of these results are doubtful; see the notes after them.", "structure": {"cell": {"a": 5.304, "b": 10.501, "c": 7.853}, "sites": [["Sr", "8f", 0, 0.157, 0.4066], ["Ni", "4a", 0, 0, 0], ["Rh", "8e", 0.25, 0.419, 0.25]], "relaxed_in": "r²SCAN", "starting_structure": "a calculated one, made by putting other elements into a structure from the Materials Project or the Crystallography Open Database and relaxing it with the learned potential PET-OMat"}, "values": {"magnetic_order": "antiferromagnetic", "kind_of_order_is_decided_in_this_method": false, "net_moment_μB_per_formula_unit": 0.0, "site_moments_μB": {"Ni": [0.72, -0.72], "Rh": [0.45, -0.45]}, "list_of_orders": [{"order": "the ground state's order (spins opposed in none of the Ni–Rh pairs at 2.52 Å, none at 4.52 Å, all at 5.00 Å, all of the Rh–Rh pairs at 5.25 Å and half at 5.30 Å)", "energy_meV_per_magnetic_atom": -4.6}, {"order": "parallel spins", "energy_meV_per_magnetic_atom": 0}, {"order": "spins opposed in none of the Ni–Rh pairs at 2.52 Å, all at 4.52 Å, half at 5.00 Å and all of the Rh–Rh pairs at 5.30 Å (0.2 μB on only half of the Rh)", "energy_meV_per_magnetic_atom": 25}]}, "ground_state": {"method": "r²SCAN", "program": "dft", "energy_above_hull_meV_per_atom": 11}, "notes_on_the_results": {"notes": ["By their coarse meshes of k-points, the list's energies can be several meV off.", "The magnetic order is undecided, since the lowest states are too close to rank with confidence. One of them has a net moment of 1.3 μB per formula unit, and the values are for another. Spins are parallel out to 4.74 Å, and opposed in all of the Ni–Rh pairs at 5.00 Å and in none of the Rh–Rh pairs at 5.03 Å.", "This is the lowest state found from 19 collinear starts. The list's distances and energies, per Ni or Rh atom, are from rougher runs with fewer k-points, on the structure relaxed from parallel spins. With the full k-points, and relaxed only where that promised a gain, this state lies 3.9 meV per Ni or Rh atom below parallel spins. Relaxing this order promised next to no gain, so its structure is the one to which the parallel start relaxed. The list leaves out further states, from +32 up."]}}